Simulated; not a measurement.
{"formula": "CuRe2O8·4H2O", "space_group": "P-1", "property": "relaxed structure and formation energy", "method": {"name": "r²SCAN+rVV10", "program": "dft", "known_error": "On molecular and organic crystals with hydrogen in our tests, none with a Hubbard U, it put 14 formation energies 0.1 eV per atom below their measured enthalpies, and made volumes 5% too small, on average. Its competing phases and elements may have used any of our builds. Put on one zero, their energies agreed within 0.13 meV per atom in nine of ten, but about one magnetic run in fifty ended in another state."}, "notes": ["The values with spin–orbit coupling rest on a further run, with no atom moved and the spins started along c. All the others leave it out.", "The hull is built from a list of measured and predicted phases of these elements, in the same method. Most of those were relaxed by a learned potential and then loosely by DFT, which in a few left the potential's cell as it was.", "In our tests the cohesive energies of 22 transition metals missed by 0.4 eV per atom on average, and a compound carries its elements' errors in proportion.", "The formation energy leaves out zero-point energy, which matters with so much hydrogen.", "The cohesive energy is relative to free atoms, and not to free molecules.", "A label such as O1 counts that element's sites, in the structure's order.", "The formation energy is relative to fcc Cu, hcp Re, O₂ molecules and H₂ molecules.", "Our list of phases has no other structure of this formula, so none was compared.", "Without a U, the gap in r²SCAN+rVV10 of a compound with moments on an open d shell can be several times too narrow.", "r²SCAN+rVV10 can choose the wrong magnetic order, or give one to a crystal that really has none."], "caution": "Some of these results are doubtful; see the notes after them.", "values": {"formation_energy_eV_per_atom": -1.314, "energy_above_hull_meV_per_atom": 0, "cohesive_energy_eV_per_atom": 4.49, "band_gap_eV": 1.79, "gap_is_direct": false, "least_direct_gap_eV": 1.8, "density_g_per_cm3": 4.24, "volume_Å3_per_atom": 10.82, "magnetic_order": "ferromagnetic", "kind_of_order_is_decided_in_this_method": false, "net_moment_μB_per_formula_unit": 1.0, "formation_energy_with_spin_orbit_eV_per_atom": -1.308, "band_gap_with_spin_orbit_eV": 1.78, "dimensions_of_bonding": 0, "is_polar": false, "nearest_neighbours_Å": {"O–H": 0.98, "Re–O": 1.72, "Cu–O": 1.95}, "neighbours": {"Cu": "6 O (2 at 1.95, 2 at 1.96 and 2 at 2.33 Å) [CuO₆ octahedron, uneven bonds, angles 84 to 96°]", "Re": "4 O (2 at 1.72, 1 at 1.73 and 1 at 1.74 Å) [ReO₄ tetrahedron]", "O1 and O2": "2 H at 0.98 Å (106 to 108° apart) and 1 Cu at 1.95 to 1.96 Å", "O3": "2 H at 1.70 and 1.72 Å (bonded to other atoms) and 1 Re at 1.74 Å", "O4": "1 Re at 1.72 Å and 1 Cu at 2.33 Å (Re–O–Cu 131°)", "O5 and O6": "1 Re at 1.72 to 1.73 Å", "H1 and H2": "1 O at 0.98 Å, facing 1 O at 1.70 to 1.72 Å (O–H···O 166 to 174°)", "H3 and H4": "1 O at 0.98 Å, facing 1 O at 1.76 to 1.78 Å (O–H···O 177°)"}, "shortest_distances_of_other_pairs_Å": {"Cu–Re": 3.69, "Re–Re": 3.99}, "lowest_mixture_of_other_formulas": [{"formula": "H2O", "space_group": "R-3", "share_of_atoms": 0.522, "formation_energy_eV_per_atom": -1.067, "structure_is_from": "the Materials Project"}, {"formula": "CuRe2O8", "space_group": "C2/m", "share_of_atoms": 0.478, "formation_energy_eV_per_atom": -1.543, "structure_is_from": "our own calculations"}], "energy_above_that_mixture_meV_per_atom": -20}, "measured": ["Measured on Cu(ReO4)2(H2O)4 (phase not stated): density 3.73 g/cm³."], "structure": {"cell": {"a": 6.661, "b": 6.433, "c": 7.149, "alpha": 119.65, "beta": 93.61, "gamma": 105.82}, "sites": [["Cu", "1a", 0, 0, 0], ["Re", "2i", 0.44, 0.6258, 0.3003], ["O", "2i", 0.023, 0.9, 0.2155], ["O", "2i", 0.125, 0.7437, 0.8216], ["O", "2i", 0.2814, 0.2706, 0.615], ["O", "2i", 0.336, 0.3076, 0.2138], ["O", "2i", 0.3373, 0.7963, 0.5201], ["O", "2i", 0.3671, 0.6605, 0.0843], ["H", "2i", 0.1033, 0.1757, 0.7453], ["H", "2i", 0.1245, 0.0402, 0.3565], ["H", "2i", 0.2157, 0.7166, 0.9149], ["H", "2i", 0.2053, 0.7659, 0.7187]], "relaxed_in": "r²SCAN+rVV10", "before_relaxation": {"source": "a calculated one from the Materials Project", "space_group": "P-1", "cell": {"a": 6.864, "b": 7.118, "c": 7.296, "alpha": 118.2, "beta": 93.18, "gamma": 108.47}, "sites": [["Cu", "1a", 0, 0, 0], ["Re", "2i", 0.4364, 0.6408, 0.3119], ["O", "2i", 0.0204, 0.9301, 0.2293], ["O", "2i", 0.1583, 0.7996, 0.8652], ["O", "2i", 0.2824, 0.2462, 0.6175], ["O", "2i", 0.3351, 0.3478, 0.2318], ["O", "2i", 0.3473, 0.7939, 0.5343], ["O", "2i", 0.3498, 0.6658, 0.0973], ["H", "2i", 0.1076, 0.1483, 0.7356], ["H", "2i", 0.1207, 0.0593, 0.3696], ["H", "2i", 0.2325, 0.7677, 0.9613], ["H", "2i", 0.2481, 0.8205, 0.7694]]}}, "notes_on_the_results": {"notes": ["DFT reaches this structure both by itself and after a learned potential has taken the relaxation's first steps. No distortion of lower symmetry was looked for, except any that an order of spins or orbitals brings, so the crystal may be unstable against one.", "The lowest orders that were compared lie within 1 meV per magnetic atom of each other, so in this method the crystal would order only below about 10 K, if at all, unless other pairs of spins couple more strongly.", "Through its 6 O, Cu shares corners with 2 Re. Through its 4 O, Re shares a corner with 1 Cu.", "The strongest bonds, judged by their lengths, form separate CuRe₂O₁₂H₈ groups, and the shortest contact between those is O–H at 1.70 Å. Between atoms other than H it is O–O at 2.68 Å.", "The magnetic order is undecided, since the lowest states are too close to rank with confidence.", "The band gap is indirect, from a point near k = (0.33, 0.29, −0.13) to the zone-boundary point k = (0, 0.5, −0.5). Both edges of the gap belong to the minority spin. The least direct gap within one spin lies at the zone-boundary point k = (0, 0.5, 0). Here k is in the reciprocal axes of the conventional cell."]}, "run_times": {"relaxation_and_ground_state": ["The learned potential PET-MAD, first guess at the structure, which DFT may not use (23 atoms): 21 s on 4 vCPUs (Intel Xeon).", "r²SCAN+rVV10 single point, 22 runs: from 7 s (23 atoms, 48 k-points, light settings) to 65 s (46 atoms, 50 k-points, spin-polarised, light settings) on 16 vCPUs, summing to 8.0 min.", "r²SCAN+rVV10 relaxation, 8 runs (spin-polarised): from 10 s (23 atoms, 3×3×3 k-mesh, 2 steps) to 1.8 min (46 atoms, 90 k-points, 2 steps) on 16 vCPUs (Intel Xeon), summing to 5.3 min.", "r²SCAN+rVV10 single point with band energies, 3 runs (23 atoms, spin-polarised): from 11 s (3×3×3 k-mesh, bands at 19 k-points) to 49 s (180 k-points, bands at 156 k-points) on 16 vCPUs (Intel Xeon), summing to 97 s.", "r²SCAN+rVV10+SOC single point with band energies (23 atoms, 3×3×3 k-mesh, bands at 19 k-points): 33 s on 16 vCPUs (Intel Xeon).", "Together these used 4.1 vCPU-hours."]}}